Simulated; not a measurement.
{"formula": "Li3Cr2TiS6", "space_group": "C2/m", "property": "altermagnetism and spin splitting", "method": {"name": "r²SCAN", "program": "dft", "known_error": "Its classing of a given order agreed with a second analysis for all 137 antiferromagnets in our tests, so it is as sure as the calculated order and structure."}, "notes": ["These values belong to the calculated collinear order, which may well not be the real one, and another order would have others.", "The remaining notes are on the crystal's structure and ground state.", "r²SCAN can choose the wrong magnetic order, or give one to a crystal that really has none."], "caution": "The crystal's structure or ground state is in some doubt; see the notes after the results.", "structure": {"cell": {"a": 15.726, "b": 3.499, "c": 7.261, "beta": 106.2}, "sites": [["Li", "2a", 0, 0, 0], ["Li", "4i", 0.3331, 0, 0.6687], ["Cr", "4i", 0.334, 0, 0.1682], ["Ti", "2c", 0, 0, 0.5], ["S", "4i", 0.1644, 0, 0.5982], ["S", "4i", 0.1739, 0, 0.066], ["S", "4i", 0.495, 0, 0.2544]], "relaxed_in": "r²SCAN", "starting_structure": "a calculated one, made by putting other elements into a structure from the Materials Project or the Crystallography Open Database and relaxing it with the learned potential PET-OMat"}, "values": {"is_altermagnet": false, "largest_spin_moment_within_a_sphere_μB": 2.72}, "ground_state": {"method": "r²SCAN", "program": "dft", "energy_above_hull_meV_per_atom": 23, "magnetic_order": "antiferromagnetic"}, "notes_on_the_results": {"notes": ["In the calculated order, spins are opposed in 3/4 of the Cr–Ti pairs at 3.49 Å and in half of the Cr–Cr pairs at 3.50 Å. The real crystal's pattern can be another.", "It isn't an altermagnet, since a translation takes one spin's atoms to the other's, which makes the two spins' bands the same at every k-point. None of the orders that were searched is one.", "The remaining notes are on the crystal's structure and ground state.", "In its magnetic order, a distortion strains the crystal by up to 0.2% and shifts atoms by up to 0.06 Å, which is averaged out in the structure that is given.", "Calculated moments can open a gap as narrow as this crystal's in one that is really a metal, as r²SCAN's do in TaSe₂, though a real gap may also be wider."]}}